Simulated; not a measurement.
{"formula": "Cu2GaAlSe4", "space_group": "I-4", "property": "second-order optical susceptibility", "method": {"name": "r²SCAN perturbation theory to third order, for the electrons at low frequency with the ions held", "program": "The DFT code, with our own scripts for the figures over directions", "known_error": "In our tests on CdTe, ZnGeP₂, GaAs and ZnO, whose gaps in r²SCAN are under 1.5 eV, the largest entries were 1.2, 1.2, 1.35 and 3.2 times those measured with infrared light (ZnO's by Zu et al., arXiv:2304.14532), and a smaller entry was far rougher."}, "notes": ["The response has local fields but no excitons, and keeps r²SCAN's own gap, which is about 1.0 eV on its k-mesh, though a mesh can miss the band edges.", "d is half of χ⁽²⁾, in Voigt's notation with x, y and z along a, b and c. Symmetry, and Kleinman's at low frequency, gives the entries that aren't listed, and all change sign in the inverted crystal.", "A powder's d is Kurtz and Perry's root mean square over orientations, which ignores phase matching. The largest d is a size, without its sign.", "Miller's ratio is the powder's d over the cube of the mean linear susceptibility.", "The remaining notes are on the crystal's structure and ground state.", "r²SCAN puts Cu's and Ag's filled d levels too high, so such a compound's gap is typically 0.6 to 1.1 eV too narrow, and can close."], "caution": "Some of these results are doubtful; see the notes after them.", "structure": {"cell": {"a": 5.603, "c": 11.067}, "sites": [["Cu", "2a", 0, 0, 0], ["Cu", "2c", 0, 0.5, 0.25], ["Ga", "2b", 0, 0, 0.5], ["Al", "2d", 0, 0.5, 0.75], ["Se", "8g", 0.2483, 0.2494, 0.8741]], "relaxed_in": "r²SCAN", "starting_structure": "a calculated one from the Materials Project"}, "values": {"powder_d_pm_per_V": 23.0, "largest_d_with_pump_and_harmonic_polarised_alike_pm_per_V": 31.5, "light_polarised_for_that_d": "at θ = 55° from z and φ = 39° from x", "d_pm_per_V": {"d14": -26.6, "d31": -5.9}, "refractive_indices_for_light_polarised": {"across c": 2.848, "along c": 2.848}, "miller_ratio_pm_per_V": 0.064}, "ground_state": {"method": "r²SCAN", "program": "dft", "energy_above_hull_meV_per_atom": 1, "magnetic_order": "none"}, "notes_on_the_results": {"notes": ["The k-points, the basis and the real-space grids leave an error of up to about 6% of the largest entry of χ⁽²⁾. That is the program's own bound, whose part from the k-points was 2 to 25 times the true error in our tests. Where copper's 3d shell is filled, it lies too high in r²SCAN, which tends to make the gap far too narrow, so the electrons' response may be several times too large."]}, "run_times": {"this_property": ["r²SCAN DFPT Raman tensors and χ⁽²⁾ with their ground state (8 atoms, 4×4×4 k-mesh, 640-point k-mesh for the field's response in a reduced basis): 55 min on 16 vCPUs (AMD EPYC)."]}}